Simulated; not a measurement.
{"molecule": "PbBr2", "what": "The cross section and rate for the ionisation of lead dibromide by electrons, with its polarisability, in the gas", "formula": "Br2Pb", "about": "Each species is calculated as one molecule in vacuum, in its lowest form found. Molecules are chosen to fill series, and some have never been made.", "series": ["The ions of MBr2, in the gas", "The ions of PbX2, in the gas", "The ions of PbBrₙ, in the gas"], "method": {"structure": "The lowest form found of the neutral, a singlet, from starts that the learned potential OrbMol-v2 proposed. It was relaxed in ωB97X-D3(BJ), in PySCF.", "cross_section": "The binary-encounter-Bethe (BEB) model of Kim and Rudd (Phys. Rev. A 50, 3954), a formula with no fitted constant, on the binding and kinetic energies of Hartree–Fock orbitals from PySCF 2.15.1. Those are in def2-TZVP. The level with the largest share (91%) of the orbital that ωB97X-D3(BJ)'s ion lacks is moved to ωB97M-V's vertical ionisation energy, as is any that lies above that, and the others keep Hartree–Fock's energies, which are often too deep. The rates depend strongly on those levels, so they're rougher than the peak. It's the total over all the ions that a collision gives, but leaves out excitation followed by autoionisation. Orbitals of like energies are listed together. Atoms beyond Ne have that basis uncontracted, and SBKJC core potentials, after Huo and Kim (Chem. Phys. Lett. 319, 576). Ionisation from those cores is left out. Pb's 5d shell would add 13% to PbF2's peak.", "on_G₀W₀'s_levels": "The same sum, on ωB97X-D3(BJ)'s orbitals in that basis, with their binding energies from PySCF's G₀W₀ (density-fitted, by analytic continuation), and with no level moved. Each estimates a band of the photoelectron spectrum, without spin–orbit coupling, though beyond about 20 eV a real band often breaks up into satellites. Levels that DFT puts deeper than 40 eV only keep DFT's energies, and are marked so. A level's make-up is Löwdin's, in the free atoms' orbitals.", "dipole_and_polarisability": "ωB97M-V without its VV10 term, in PySCF, with all electrons in x2c-TZVPPall and diffuse functions. The polarisability is the electronic part alone, from the dipole in small static fields."}, "checks_against_measurements": ["On 13 measured peak cross sections of main-group molecules (etchants, CO2 and halides of Si, Ga, Ge and Sn), BEB on Hartree–Fock's levels is off by a mean of 1.54 Å² (20.6%), and it misses the limits that were set beforehand (20% in values, 50% in their differences, and 85% of those with the right sign). Its mean signed error is -9.8%, and its largest is 3.71 Å². Its differences between related molecules are 38% off, and 10 of the 11 that are clearly not zero have the right sign. On those 13, BEB on G₀W₀'s levels is off by 22.7%, and misses the limits too. On 7 more (alcohols, oxides of nitrogen and C2H2), which are too few to judge, the two are off by 12.5% and 20.6%, or 16.1% and 19.5% with a rough value for SiMe4.", "The rates, and the cross sections away from the peak, aren't checked.", "On 240 measured photoelectron bands up to 20 eV, of 50 small closed-shell molecules with no metal (matched in order), G₀W₀ is off by a mean of 0.24 eV (1.6%) and at most 1.0 eV, which passes the limit of 3% that was set beforehand. On 58 measured first bands of closed shells, many with heavy atoms, G₀W₀ is off by a mean of 0.15 eV (1.3%) and at most 0.5 eV, which passes the limit of 3% that was set beforehand. Radicals' aren't checked.", "On 16 measured polarisabilities (of hydrides, halides, three metallocenes and OsO4), ωB97M-V is off by a mean of 0.31 Å³ (3.6%), which passes the limit of 6% that was set beforehand, as do its trends. It had no case like this one, so this counts as unchecked."], "vertical_ionisation_energy_eV": {"ωB97M-V": 9.75, "PBE0-D3(BJ)": 9.6, "r²SCAN-D4": 9.55, "B2GP-PLYP-D3(BJ)": 9.71, "CCSD(T)": 9.77}, "Hartree–Fock_orbitals_[binding_eV,kinetic_eV,electrons]": [[10.0, 16.4, 2, "moved to the ionisation energy"], [10.7, 18.5, 2], [10.9, 17.4, 2], [11.4, 15.8, 2], [11.7, 15.3, 2], [12.2, 16.2, 2], [17.7, 10.3, 2], [27.3, 12.7, 4]], "BEB_cross_section_Å²": {"10 eV": 0.0488, "12 eV": 0.933, "15 eV": 3.44, "20 eV": 6.73, "30 eV": 10.3, "50 eV": 12.4, "70 eV": 12.3, "100 eV": 11.3, "200 eV": 8.21, "500 eV": 4.5, "1000 eV": 2.65}, "its_peak": {"eV": 56, "Å²": 12.5}, "BEB_rate_coefficient_for_Maxwellian_electrons_m³_per_s": {"kT = 2 eV": {"value": 5.2e-16, "with_the_methods'_highest_and_lowest_ionisation_energies": [5.2e-16, 5.5e-16]}, "kT = 3 eV": {"value": 4.1e-15, "with_the_methods'_highest_and_lowest_ionisation_energies": [4.1e-15, 4.2e-15]}, "kT = 5 eV": {"value": 2.4e-14, "with_the_methods'_highest_and_lowest_ionisation_energies": [2.4e-14, 2.5e-14]}, "kT = 10 eV": {"value": 1.1e-13, "with_the_methods'_highest_and_lowest_ionisation_energies": [1.1e-13, 1.1e-13]}}, "on_G₀W₀'s_levels": {"G₀W₀_levels_[binding_eV,kinetic_eV,electrons,make-up]": [[9.8, 17.1, 2, "74% Br 4p"], [10.1, 18.7, 2, "100% Br 4p"], [10.3, 17.6, 2, "100% Br 4p"], [10.8, 15.7, 2, "88% Br 4p"], [11.1, 15.0, 2, "81% Br 4p"], [11.7, 16.2, 2, "82% Br 4p"], [16.7, 10.4, 2, "69% Pb 6s, 22% Br 4p"], [23.4, 12.9, 4, "88% Br 4s"]], "BEB_cross_section_Å²": {"10 eV": 0.0286, "12 eV": 1.39, "15 eV": 4.14, "20 eV": 7.65, "30 eV": 11.5, "50 eV": 13.6, "70 eV": 13.4, "100 eV": 12.2, "200 eV": 8.82, "500 eV": 4.81, "1000 eV": 2.83}, "its_peak": {"eV": 54, "Å²": 13.7}, "BEB_rate_coefficient_for_Maxwellian_electrons_m³_per_s": {"kT = 2 eV": 6.6e-16, "kT = 3 eV": 5e-15, "kT = 5 eV": 2.8e-14, "kT = 10 eV": 1.2e-13}, "agreement": "Its first level, at 9.85 eV, is within 1% of ωB97M-V's vertical ionisation energy without its spin–orbit shift. Its peak is 9% above that on Hartree–Fock's levels, and its rate at kT = 3 eV is 21% above theirs."}, "in_ωB97M-V": {"dipole_moment_D": 4.2, "mean_polarisability_Å³": 13.3}, "atoms_in_ωB97X-D3(BJ)_Å": "Pb 0.000 0.000 0.000; Br -2.216 -1.227 0.452; Br 1.067 -1.696 -1.613", "run_times": ["ωB97X-D3(BJ) relaxations of a neutral species, with its vibrations, and its single points in four functionals and with spin–orbit coupling, and its ions at that structure, its Hartree–Fock orbitals and its dipole in small fields, in PySCF (3 atoms): 504 s on 4 vCPUs (AMD EPYC).", "ωB97X-D3(BJ) single points of a neutral and its cation, with the neutral's Hartree–Fock orbitals and G0W0 levels, in PySCF (3 atoms): 49 s on 4 vCPUs (AMD EPYC)."]}